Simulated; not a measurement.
{"fragment": "Ru(chd)(CO)3", "formula": "RuC9H8O3", "covered_by": "chd*, 2 in the cell, or 1.2 a nm²", "abbreviations": {"chd": "1,3-cyclohexadiene, C6H8"}, "face": "Ru(10-15)", "about": "Part of a network of reactions for the thermal atomic layer deposition of Ru on itself. The slab was cut from the crystal at rev-vdW-DF2's lattice (a = 2.711, c = 4.276 Å), and is 7.2 Å thick, with its lowest 50% of atoms held. It has narrow (0001) terraces, between steps of both close-packed sorts. In rev-vdW-DF2's tests of this slab with Cl, CO and an adatom, a finer k-mesh than the energies' moved an energy of adsorption by up to 0.01 eV (0.6%), a wider cell (where the site was the same) by 0.01 eV (0.6%), and more held layers by 0.13 eV (7.0%), where the percentages are of those energies' mean size.", "method": "Plane-wave PAW DFT in our DFT code. rev-vdW-DF2 made the structures and vibrations, from starts that learned potentials proposed, and r²SCAN+rVV10, optB88-vdW and RPBE are single points on those structures. optB88-vdW is close kin to rev-vdW-DF2, so their agreement shows little. RPBE has no dispersion, so it binds large fragments too weakly, to the slab and to each other. A star marks what is adsorbed. Energies are electronic, with no zero-point energy unless they say so. PET-MAD ran with D3 dispersion. The slab is Ru100, with its lowest 50 atoms held, in a cell of 1.69 nm² by 27.5 Å, with a dipole correction. Its k-mesh is 2×2 shifted for structures and 2×2 shifted for energies, which are extrapolated from a Gaussian smearing of 0.2 eV. Each energy had a search for lower electronic states. rev-vdW-DF2's also tested for a magnet, and the other methods have spin only where it found one. In a bond or a structure the slab's atoms are marked (s) and the layer's (l), and z is from the slab's highest atom under the layer alone. Atoms count as bonded within 1.22 times the sum of their covalent radii plus 0.1 Å, and hollows of different stacking aren't told apart. Wavenumbers are with the slab held still, so by the reduced mass the stretch of a bond to one of its atoms is too low, by up to about half where that atom is much the lighter. The layer is held still too, so the stretch of a heavy atom's bond to one of its light atoms can be several times too low. The layer's copies are spectators, and whatever the equation names is added to them. Every structure has that same count, which stay whole on the slab but are arranged anew, and its energy is taken against the layer alone, as its own search arranged it, which needn't be the lowest way. What is added can squeeze the spectators into the rest of a small cell, which can cost more than on a wide face at this coverage. Only a metal atom that is added, bare or in a complex, may bond to spectators, and not if one of its ligands is their like. Any other bond to one counts as another species, and so as another step. Whether such a layer would form, or last at a process's temperature, isn't tested here.", "the_layer_alone_in_rev-vdW-DF2": {"copies_by_their_bonds": {"C to 1 Ru (×4)": 2}}, "known_errors": ["Against 9 binding energies of H, O and small molecules on Ru, Rh and Ir, derived from measurements, the mean absolute error was 0.33 eV (29% of the mean size) in rev-vdW-DF2, 0.49 (43%) in r²SCAN+rVV10, 0.33 (29%) in optB88-vdW and 0.29 (25%) in RPBE. In rev-vdW-DF2, all of them were too strong. RPBE's error is mostly that of NH₃ and two alkanes, which it binds too weakly or not at all. In rev-vdW-DF2, 7 differences between them of over 0.2 eV (0.61 on average) were 25% off, and 100% had the right sign. So rev-vdW-DF2 missed our pass mark (0.2 eV and 25%, with differences under 50% off and 85% right in sign). Trends between faces are barely tested. No measured case had a halogen, a precursor or a large ligand, or was on Mo or a compound.", "In all 26 whole reactions that were checked against tabulated enthalpies (of metal halides, carbonyls and RuO₄), all four methods put the way from the gaseous precursor to the film too far uphill, by a mean 1.6 to 1.9 eV a molecule (47% to 57% of the mean size). Their spread doesn't show this error, and how it's shared among the steps is unknown.", "That check is of clean faces. Among spectators only two values were checked, water's binding among O on Ru and CO's barrier to burning among O on Rh (with 0.44 of a layer, against the measured 0.5), and the mean absolute error was 0.18 eV (20% of the mean size) in rev-vdW-DF2, 0.33 (37%) in r²SCAN+rVV10, 0.18 (21%) in optB88-vdW and 0.27 (30%) in RPBE. These are too few for a pass.", "A lower arrangement may exist. A fragment that is no step's reactant has seldom had such a start.", "Of 161 random states and tops on covered faces, a search twice as long from another seed found one lower by over 0.1 eV for 29 (18%), by 1.12 eV at most, and only a higher one for 25. It found one for 1 of the 2 that had none.", "In 14 random cases with no spin in the narrower cells, VASP's r²SCAN+rVV10 gave the saddles' heights over their two ends within 0.008 eV of this program's on average (1.0% of their mean size), and 0.04 eV at worst."], "search": "The learned potential PET-MAD relaxed 56 starts, and then 32 changes to the lowest. The starts brought the free molecule down onto the layer or into a hole in it, or took its poses from the clean face, so a lower form may lie behind a barrier. One more had DFT's state on the clean face, held while the spectators settled. Some were set aside, as it broke up (1 start). Another learned potential relaxed the lowest again. DFT relaxed 7 of the proposed structures. The given state is from one that was taken from the path of a step.", "reaction": "Ru(chd)(CO)3(g) → Ru(chd)(CO)3*", "its_energy_eV": {"covered": {"rev-vdW-DF2": -4.01, "r²SCAN+rVV10": -4.68, "optB88-vdW": -3.85, "RPBE": -0.97, "range": "3.71 eV, 110% of their mean size (0.83 eV without RPBE)", "signs": "agree"}, "clean": {"rev-vdW-DF2": -4.4, "r²SCAN+rVV10": -5.06, "optB88-vdW": -4.28, "RPBE": -1.91}}, "rise_from_the_clean_face_eV": {"rev-vdW-DF2": 0.39, "r²SCAN+rVV10": 0.38, "optB88-vdW": 0.43, "RPBE": 0.94, "range": "0.56 eV, 105% of their mean size (0.05 eV without RPBE)", "signs": "agree"}, "entrance": "PET-MAD pressed the molecule through the layer onto the slab and lifted it off in several ways, and DFT relaxed only the highest point of the lowest one or two, with the height of its centre held and springs that keep its bonds from stretching far, which can raise it. A point whose layer then moved by over 0.8 Å is passed over, so the easiest way in may be lower. It lay 5.6 Å from the slab, and at -0.19 eV against the free molecule in rev-vdW-DF2. So no clear barrier over the gas was seen, but the potential may hide one further in. The layer moved by up to 0.4 Å in that relaxation, so a point further in may lie higher.", "in_rev-vdW-DF2": {"bonded": "Ru to 3 Ru; C to 1 Ru (×5); O to 1 Ru (×2); C to 2 Ru", "bonded_on_the_clean_face": "Ru to 3 Ru; C to 1 Ru (×2); C to 2 Ru (×2); O to 1 Ru (×2)", "bonds_to_the_slab_Å": {"Ru1–Ru(s)": [2.66, 2.77, 2.88], "C2–Ru(s)": [2.14], "C4–Ru(s)": [2.3], "C6–Ru(s)": [2.19], "C14–Ru(s)": [2.2], "C16–Ru(s)": [2.04], "O17–Ru(s)": [2.13], "C20–Ru(s)": [2.04, 2.47], "O21–Ru(s)": [2.21]}, "own_bonds_Å": {"C2–C4": 1.45, "Ru1–C6": 2.46, "C4–C6": 1.44, "Ru1–H7": 1.96, "C6–H7": 1.15, "C6–C8": 1.53, "C8–C11": 1.54, "C2–C14": 1.43, "C11–C14": 1.52, "Ru1–C16": 1.96, "C16–O17": 1.24, "Ru1–C18": 1.89, "C18–O19": 1.16, "Ru1–C20": 1.98, "C20–O21": 1.24}, "bader_charge_e": -1.36, "bader_charges_e": {"Ru1": 0.53, "C2": -0.12, "C4": -0.11, "C6": -0.2, "C8": 0.04, "C11": 0.06, "C14": -0.14, "C16": 0.54, "O17": -1.14, "C18": 0.88, "O19": -1.13, "C20": 0.47, "O21": -1.11}, "work_function_eV": {"the_layer_alone": 4.21, "with_it": 4.23}, "wavenumbers_cm-1": "45 57 68 77 99 121 133 140 147 159 204 218 282 298 305 335 338 375 394 399 421 423 471 495 504 512 550 552 574 702 747 790 798 853 877 910 943 967 1039 1050 1090 1114 1156 1197 1239 1248 1307 1316 1381 1394 1407 1421 1431 1458 1940 2403 2634 2873 2881 2939 2943 3034 3063", "to_the_nearest_spectators_Å": ["H3–H(l) 2.34", "O17–H(l) 2.90"], "structure_Å": "Ru1 0.00 0.00 1.76; C2 0.22 -4.89 1.86; H3 -0.46 -5.74 1.92; C4 -0.32 -3.55 1.90; H5 -1.39 -3.45 2.08; C6 0.52 -2.39 2.05; H7 0.06 -1.65 2.80; C8 2.03 -2.56 2.23; H9 2.39 -1.86 3.00; H10 2.57 -2.23 1.31; C11 2.48 -3.99 2.58; H12 3.54 -4.11 2.32; H13 2.41 -4.13 3.68; C14 1.64 -5.07 1.93; H15 1.98 -6.10 2.16; C16 1.71 0.59 1.00; O17 2.75 1.10 1.43; C18 0.41 0.89 3.37; O19 0.67 1.49 4.33; C20 -1.61 1.13 1.52; O21 -2.29 2.06 1.98; Ru(s) 1.01 -0.03 -0.82; Ru(s) -1.83 0.02 -0.17; Ru(s) -0.23 -2.26 -0.01; Ru(s) 0.99 -4.68 -0.13; Ru(s) 4.22 1.74 0.02; Ru(s) -2.83 2.52 -0.11; H(l) -2.58 -5.98 2.87; H(l) 4.81 -0.61 2.56"}, "doubts": ["Some of these results are doubtful; see the notes after them."], "notes_on_the_results": {"doubts": ["Ru(chd)(CO)3* has a ring that lies on the surface, and holds its Ru by only one carbon, so it's well on the way to splitting.", "In rev-vdW-DF2 1 of 7 starts of Ru(chd)(CO)3* didn't stay as they were. The lowest of those became Ru(chd)(CO)2* + CO*, 0.32 eV above the given state, which may be short-lived.", "In rev-vdW-DF2 1 of 5 starts of Ru(chd)(CO)3* on the clean face didn't stay as they were. The lowest of those became Ru(chd)(CO)2* + CO*, 0.67 eV below the given state, which may be short-lived.", "On PET-MAD 11 of 64 starts of Ru(chd)(CO)3* on the clean face broke up, so it may split as it lands. Its state is only the lowest that stayed whole."]}, "run_times": ["a search for a fragment's layers with the learned potential PET-MAD (198 atoms): 7,000 s on 16 vCPUs (AMD EPYC).", "anneals by molecular dynamics, and relaxations with a learned potential, and not DFT (128 atoms): 88 s on one shared H100.", "relaxations with a learned potential, and not DFT, 2 runs (128 to 149 atoms): 2 to 3 s each on one shared H100.", "rev-vdW-DF2 relaxation of a slab in our DFT code, 11 runs (128 to 149 atoms): 254 to 3,010 s each on 16 vCPUs (AMD EPYC, Intel Xeon).", "rev-vdW-DF2 single point on a slab in our DFT code, with a search for lower electronic states, 7 runs (128 to 149 atoms): 93 to 2,120 s each on 16 vCPUs (AMD EPYC, Intel Xeon).", "a search for a fragment's poses with the learned potential PET-MAD (121 atoms): 1,047 s on 16 vCPUs (AMD EPYC).", "a search for a fragment's poses among spectators with the learned potential PET-MAD (149 atoms): 2,869 s on 16 vCPUs (Intel Xeon).", "a search for spectators' places around a held fragment with the learned potential PET-MAD (149 atoms): 268 s on 16 vCPUs (Intel Xeon).", "r²SCAN+rVV10 single point on a slab in our DFT code, with a search for lower electronic states, 4 runs (128 to 149 atoms): 471 to 1,207 s each on 16 vCPUs (AMD EPYC, Intel Xeon).", "optB88-vdW single point on a slab in our DFT code, with a search for lower electronic states, 4 runs (128 to 149 atoms): 81 to 344 s each on 16 vCPUs (AMD EPYC, Intel Xeon).", "RPBE single point on a slab in our DFT code, with a search for lower electronic states, 4 runs (128 to 149 atoms): 75 to 484 s each on 16 vCPUs (AMD EPYC, Intel Xeon).", "rev-vdW-DF2 force constants of an adsorbate by finite differences in our DFT code, 4 runs (149 atoms): 1,593 to 2,653 s each on 16 vCPUs (AMD EPYC, Intel Xeon).", "rev-vdW-DF2 relaxation with a molecule's height held in our DFT code, with the learned potential PET-MAD choosing the steps, 2 runs (149 atoms): 694 to 870 s each on 16 vCPUs (AMD EPYC)."]}